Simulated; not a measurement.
{"formula": "Ge3N4", "space_group": "Fd-3m", "property": "the elastic constants, and the bulk, shear and Young's moduli", "method": {"name": "small strains, starting from the crystal as relaxed in vdW-DF-cx", "program": "VASP 6.6.1", "run_in": "vdW-DF-cx", "as_run": ["VASP strained the relaxed crystal, in vdW-DF-cx."], "in_general": "The cell is strained slightly along each independent direction, its atoms are relaxed, and the elastic constants are read from the stresses, in the ground state's own method and magnetic order. The moduli are Hill's means for a dense polycrystal at 0 K. They say how a perfect crystal gives at first, and nothing of when it yields or breaks. Our DFT code, VASP or ABINIT gives the forces and stresses, and our own scripts fit the constants to them. Outside our DFT code they also relax the atoms, and they correct VASP's stress for its cutoff."}, "notes": ["VASP strained the relaxed crystal, in vdW-DF-cx."], "structure": {"origin_choice": 2, "cell": {"a": 8.243}, "sites": [["Ge", "8a", 0.125, 0.125, 0.125], ["Ge", "16d", 0.5, 0.5, 0.5], ["N", "32e", 0.2581, 0.2581, 0.2581]], "relaxed_in": "vdW-DF-cx", "starting_structure": "a calculated one from the Materials Project"}, "values": {"bulk_modulus_in_GPa": 229, "shear_modulus_in_GPa": 166, "Young's_modulus_in_GPa": 401}, "notes_on_the_results": {"notes": ["Elastic constants in GPa (atoms relaxed under strains of about 1%): C₁₁ = 372, C₁₂ = 158, C₄₄ = 222.", "A polycrystal, by Hill's mean: bulk modulus 229 GPa, shear modulus 166 GPa, Young's modulus 401 GPa, Poisson's ratio 0.21."]}, "run_times": {"this_calculation": ["The learned potential PET-OMat, finite-difference Hessian to precondition DFT's relaxation, 2 runs (14 atoms): 9 s each on 4 vCPUs (AMD EPYC).", "VASP, vdW-DF-cx relaxation in a fixed cell for the elastic constants, 2 runs (14 atoms, 5×5×5 k-mesh): 2.7 min (3 steps) and 3.2 min (2 steps) on 16 vCPUs.", "Together these used 95 vCPU-minutes."]}}